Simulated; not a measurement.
{"formula": "Li4Pa3HfSe8", "space_group": "R-3m", "property": "Bader charges", "method": {"name": "r²SCAN, with Bader's analysis of the density", "program": "our DFT code", "known_error": "In our tests on over 100 crystals, our DFT code's and VASP's mean charges of an element differed by 0.01 e in the median, and by about 0.3 e at most, in perchlorates, where our DFT code's match a calculation with all the electrons."}, "notes": ["A Bader charge is not an oxidation state: in a salt it's usually smaller, and in an alloy it also counts how the atoms share the space.", "Our own script averages the atoms' charges, and gives any maximum of the density on a bond between two like atoms of a non-metal or metalloid to those atoms.", "Electrons between the atoms, as in an electride, count as an atom's unless the density has a maximum there.", "The values leave out spin–orbit coupling.", "The remaining notes are on the crystal's structure and ground state.", "Few compounds of Pa have been made, so a missing competing phase is likelier than usual.", "A partly filled 5f shell has several states in r²SCAN, and a calculation can end in one that is up to 0.1 eV per atom above the lowest, with another gap and another ranking of the magnetic orders. In our tests, r²SCAN's volumes for metals with moments on uranium, plutonium or americium ran from 6% too small to 15% too large.", "The ground state's moments on protactinium are the spins alone, without the orbital moments that spin–orbit coupling brings. The real moments on protactinium, and their order, may be quite different, and in many such metals they vanish.", "DFT can miss strong correlation in the 5f bands of protactinium, so the real states at the Fermi level may be quite different.", "r²SCAN can give a metal moments that are too large, or that the real one lacks, and can choose the wrong order."], "structure": {"cell": {"a": 7.887, "c": 20.127}, "sites": [["Li", "3a", 0, 0, 0], ["Li", "9e", 0.5, 0, 0], ["Pa", "9d", 0.5, 0, 0.5], ["Hf", "3b", 0, 0, 0.5], ["Se", "6c", 0, 0, 0.257], ["Se", "18h", 0.1577, 0.8423, 0.5849]], "relaxed_in": "r²SCAN", "starting_structure": "a calculated one from the Alexandria database"}, "values": {"mean_charges_e": {"Li": 0.91, "Pa": 1.79, "Hf": 1.84, "Se": -1.36}, "mean_basin_volumes_Å3": {"Li": 4.0, "Pa": 22.2, "Hf": 15.0, "Se": 33.0}}, "ground_state": {"method": "r²SCAN", "program": "our DFT code", "energy_above_hull_meV_per_atom": 44, "magnetic_order": "antiferromagnetic"}, "run_times": {"this_property": ["Our DFT code, r²SCAN single point with Bader charges (32 atoms, 392 k-points, spin-polarised): 5.4 min on 16 vCPUs (Intel Xeon)."]}}